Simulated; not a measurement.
{"formula": "PtRh2Te6", "space_group": "P-31m", "property": "relaxed structure and formation energy", "method": {"name": "r²SCAN+rVV10", "program": "dft", "known_error": "On layered crystals in our tests, it missed measured formation enthalpies by 0.08 eV per atom and volumes by 1.9% on average. Its competing phases and elements may have used any of our builds. Put on one zero, their energies agreed within 0.13 meV per atom in nine of ten, but about one magnetic run in fifty ended in another state."}, "notes": ["A learned potential took the relaxation's first steps, and DFT finished it. No distortion of lower symmetry was looked for, except any that an order of spins or orbitals brings, so the crystal may be unstable against one.", "The values with spin–orbit coupling rest on a further run, with no atom moved. All the others leave it out.", "The hull is built from a list of measured and predicted phases of these elements, in the same method. Most of those were relaxed by a learned potential and then loosely by DFT, which in a few left the potential's cell as it was.", "In our tests the cohesive energies of 22 transition metals missed by 0.4 eV per atom on average, and a compound carries its elements' errors in proportion.", "The states at the Fermi level are averaged over about 0.1 eV.", "The formation energy is relative to fcc Pt, fcc Rh and trigonal Te.", "Our list of phases has no other structure of this formula, so none was compared."], "structure": {"cell": {"a": 6.893, "c": 5.322}, "sites": [["Pt", "1a", 0, 0, 0], ["Rh", "2c", "1/3", "2/3", 0], ["Te", "6k", 0.3383, 0, 0.2529]], "relaxed_in": "r²SCAN+rVV10", "before_relaxation": {"source": "a calculated one from the Alexandria database", "space_group": "P-31m", "cell": {"a": 6.98, "c": 5.352}, "sites": [["Pt", "1a", 0, 0, 0], ["Rh", "2c", "1/3", "2/3", 0], ["Te", "6k", 0.3384, 0, 0.2509]]}}, "values": {"formation_energy_eV_per_atom": -0.458, "energy_above_hull_meV_per_atom": 12, "cohesive_energy_eV_per_atom": 4.1, "band_gap_eV": 0.0, "states_at_fermi_level_per_eV_per_atom": 0.37, "unenhanced_sommerfeld_coefficient_mJ_per_K2_per_mol_of_atoms": 0.88, "density_g_per_cm3": 8.84, "volume_Å3_per_atom": 24.33, "magnetic_order": "none", "formation_energy_with_spin_orbit_eV_per_atom": -0.449, "band_gap_with_spin_orbit_eV": 0.0, "states_at_fermi_level_with_spin_orbit_per_eV_per_atom": 0.35, "dimensions_of_bonding": 2, "is_polar": false, "nearest_neighbours_Å": {"Rh–Te": 2.65, "Pt–Te": 2.69}, "neighbours": {"Pt": "6 Te at 2.69 Å [PtTe₆ octahedron, angles 83 to 97°]", "Rh": "6 Te at 2.65 Å [RhTe₆ octahedron, angles 83 to 96°]", "Te": "2 Rh at 2.65 Å and 1 Pt at 2.69 Å"}, "shortest_distances_of_other_pairs_Å": {"Pt–Rh": 3.98, "Rh–Rh": 3.98}, "lowest_mixture_of_other_formulas": [{"formula": "RhTe2", "space_group": "C2/m", "share_of_atoms": 0.5, "formation_energy_eV_per_atom": -0.479, "structure_is_by_analogy": true}, {"formula": "Pt2RhTe6", "space_group": "P-31m", "share_of_atoms": 0.5, "formation_energy_eV_per_atom": -0.46, "structure_is_by_analogy": true}], "energy_above_that_mixture_meV_per_atom": 12}, "notes_on_the_results": {"notes": ["Through its 6 Te, Pt shares edges with 6 Rh. Through its 6 Te, Rh shares edges with 3 Pt and 3 Rh.", "The strongest bonds, judged by their lengths, form layers, and the shortest contact between those is Te–Te at 3.45 Å.", "The RhTe₂ in the mixture lies 24 meV per atom below a measured form, which is in space group Pa-3 (COD 4124648).", "The relaxed crystal is itself among the listed phases, one from Alexandria.", "No lower state came from starting with parallel spins."]}, "run_times": {"relaxation_and_ground_state": ["The learned potential PET-MAD, first guess at the structure, which DFT may not use (9 atoms): 14 s on 4 vCPUs (Intel Xeon).", "r²SCAN+rVV10 single point, 4 runs (9 atoms): from 8 s (175 k-points, light settings) to 15 s (175 k-points, spin-polarised, light settings) on 4 vCPUs (AMD EPYC), summing to 49 s.", "r²SCAN+rVV10 relaxation, 2 runs (9 atoms): 9 s (441 k-points, 5 steps) and 16 s (162 k-points, 7 steps) on 16 vCPUs.", "r²SCAN+rVV10 single point with band energies (9 atoms, 288 k-points, bands at 157 k-points): 11 s on 16 vCPUs (AMD EPYC).", "r²SCAN+rVV10 single point with density of states (9 atoms, 96 k-points, 768-point k-mesh for the density of states): 9 s on 16 vCPUs (AMD EPYC).", "r²SCAN+rVV10+SOC single point with density of states (9 atoms, 96 k-points, 768-point k-mesh for the density of states): 24 s on 16 vCPUs (AMD EPYC).", "Together these used 23 vCPU-minutes."]}}